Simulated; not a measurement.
{"material": "amorphous SiO₂/largely crystalline HfO₂ with an oxide layer of La, at 10.9×10¹⁴ cations/cm²", "family": "thinner and thicker dipole layers between amorphous silica and largely crystalline hafnia", "design": {"dopant": "La", "codopant": null, "share": 50, "cations": 12}, "added_cations_1e14_per_cm2": {"La": 10.88}, "method": "Learned potentials made this structure. NEP89 quenched the two films, and PET-MAD relaxed them, and then, with every mass set to 25 u, melted the middle of the stack at 5000 K, held it at 3200 K for 4.5 ps, cooled it to 1400 K in 9 ps and then to 100 K, and relaxed it. r²SCAN at 500 eV (PAW, Γ point, dipole correction) then relaxed it for up to 12 steps, towards 0.12 eV/Å. Atoms tagged 0 stayed where the potentials put them, and those tagged 2 moved as one body. The undoped stacks' and crystalline oxides' values were calculated beforehand in the DFT code, with the same PAW files. A threshold shift is the vacuum step of a blank, which is the same stack with a layer of HfO₂, less this stack's. The blank's layer has as many cations as this one. What HSE06 adds to the blank is taken from a blank with eight. No cell was tested for whether bonds still join the silica to the hafnia.", "check_against_measurements": "At this dose the method failed its check. With La, Al and Y, mean shifts from the blank were 0.37 V off, where predicting no shift gives 0.29, though the three came out in the measured order. From the stack with no layer, which wasn't the check's zero, they were 0.20 V off. The measured values were interpolated or scaled from other doses, and the other elements and quantities are unchecked at this one. Measured with La alone, in other stacks: −55 mV for each 10¹⁴/cm² (Suarez-Segovia et al., IEEE Electron Device Letters), and −0.35 V from a cap of unknown dose (Sato et al., VLSI Symposium 2008).", "limits": "There is no silicon channel, gate metal or fixed charge, and the layer was put at the interface by hand. The potentials have no explicit long-range electrostatics. PET-MAD's energies favour large dipoles more than r²SCAN's do, so it probably exaggerates differences between layers. The slab's free faces can set its gap. The melt's height is fixed by an assumed volume for each oxide, which the added thickness mostly repeats.", "note": "This is one small glass. Its step scatters from glass to glass by 0.6 to 1.2 V, depending on the layer, so only the mean of many is a prediction. A state's shares are as the DFT code divides it among the atoms, and another division would give other shares.", "zero_of_the_shifts": "The blank only adds HfO₂ to HfO₂, which should shift nothing, yet its vacuum step lies 0.41 ± 0.05 V from that of the stack with no layer, for an unknown cause. So the zero of these shifts is unsure by about that much, and those from the blank were mostly more negative than the measured ones.", "threshold_shift_of_all_cells_V": {"mean": -0.911, "standard_error": 0.063, "cells": 128, "mean_from_the_stack_with_no_layer": -0.501}, "r2SCAN": {"vacuum_step_hafnia_less_silica_eV": 0.049, "slab_gap_eV": 3.052, "highest_filled_state_shares": {"O": 0.92, "Si": 0.0, "Hf": 0.01, "La": 0.07}, "lowest_empty_state_shares": {"O": 0.59, "Si": 0.38, "Hf": 0.0, "La": 0.03}, "threshold_shift_V": -1.909, "largest_force_left_eV_per_angstrom": 0.815, "dopants": {"La": {"effective_coordination_number": 4.93, "oxygen_bond_angstrom": 2.388, "share_of_its_oxygens_on_Si": 0.43, "share_of_its_oxygens_on_Hf": 0.46}}, "Si_O_Si_bridges": 40, "oxygens_on_one_Si": 15, "O_O_bonds": 0}, "structure_from_the_learned_potentials": {"cell_angstrom": [10.5, 10.5, 31.0], "elements": "O Si O O O O Si O O O Si O O Si O O Si Si Si O O Si O O O Si Si O Si O O O Si O O Si Si O O Si O Si O Si O O O O Si Si O O Si O O Si O O Si O O O O O O O Si O O O Si O O O Hf O O O O O Hf O O Hf O O Hf O O O Hf O O O Hf O O O Hf O Hf O O O O O O O O O O O Hf O O Hf Hf Hf O O Hf O O Hf Hf Hf Hf Hf Hf Hf O O O Hf Hf Hf O O O O O O Hf O O La La O O O O O O La O La O O La La O La O O O O La La O O La La La O", "tags": "010010001011001101110100101100110100100110001000000100100001011101101111112212221112112212212112212111222112122222112122222121222111111121111212111111111111111111111111111111", "positions_angstrom": [[7.891, 5.193, 6.333], [8.756, 9.998, 9.995], [6.822, 0.282, 8.062], [1.609, 0.13, 8.013], [1.636, 2.252, 14.494], [0.536, 1.276, 5.892], [8.693, 3.921, 6.997], [8.406, 7.182, 8.034], [4.164, 9.366, 12.145], [0.491, 7.145, 7.926], [1.43, 6.52, 13.016], [8.367, 1.142, 9.617], [2.058, 3.404, 5.383], [9.74, 7.282, 8.973], [9.603, 6.472, 10.302], [9.703, 9.969, 11.384], [4.563, 2.6, 8.271], [3.602, 9.274, 10.621], [4.109, 5.601, 11.786], [0.725, 5.383, 12.173], [5.439, 8.671, 7.766], [1.143, 1.918, 12.997], [3.94, 5.146, 5.244], [1.858, 6.798, 5.653], [3.514, 5.477, 10.234], [4.308, 0.776, 5.943], [4.986, 0.071, 12.959], [9.698, 8.985, 9.137], [6.03, 9.64, 8.916], [7.02, 7.79, 5.86], [4.866, 3.746, 18.774], [4.871, 1.478, 12.068], [7.302, 1.797, 8.329], [7.245, 9.238, 9.989], [4.41, 7.724, 5.498], [0.564, 7.515, 6.33], [0.769, 9.567, 11.845], [9.622, 7.086, 5.702], [4.414, 2.258, 5.194], [3.84, 2.587, 11.447], [2.319, 2.311, 11.909], [1.221, 1.483, 8.815], [6.127, 2.892, 8.369], [3.434, 6.524, 5.98], [4.265, 0.118, 14.396], [3.928, 3.719, 7.317], [5.436, 10.142, 5.585], [4.317, 1.161, 7.534], [8.194, 6.815, 6.454], [3.628, 3.622, 5.728], [8.135, 2.38, 7.045], [5.535, 6.306, 12.031], [0.884, 2.815, 6.312], [3.536, 6.479, 7.59], [0.493, 1.677, 10.124], [1.424, 10.497, 6.391], [8.848, 4.271, 8.558], [2.868, 0.084, 5.655], [5.616, 8.594, 6.149], [0.06, 1.257, 17.558], [0.703, 9.109, 6.072], [6.659, 10.229, 18.226], [3.066, 6.389, 12.765], [4.729, 10.149, 9.779], [10.112, 3.799, 6.224], [3.869, 2.518, 9.772], [4.114, 6.51, 9.096], [1.507, 2.741, 7.828], [5.668, 6.218, 8.981], [0.932, 8.122, 12.61], [4.837, 4.766, 17.428], [3.634, 7.888, 9.841], [2.097, 10.04, 19.328], [9.706, 3.393, 21.329], [10.084, 0.678, 24.276], [8.336, 10.062, 23.99], [10.123, 0.872, 22.21], [6.584, 9.74, 25.801], [8.335, 7.338, 23.798], [8.331, 2.089, 23.79], [8.63, 0.64, 17.824], [5.158, 8.626, 20.16], [3.287, 3.358, 21.235], [4.833, 8.593, 25.379], [8.053, 5.986, 20.137], [1.755, 8.634, 16.564], [1.332, 8.594, 25.382], [1.332, 4.816, 23.992], [7.873, 8.767, 20.5], [4.833, 10.063, 23.987], [8.332, 3.34, 25.376], [6.539, 6.551, 22.181], [8.334, 4.814, 23.99], [10.042, 6.2, 22.18], [8.381, 7.271, 21.64], [3.084, 2.047, 25.746], [3.088, 7.298, 25.754], [10.368, 4.51, 16.617], [6.583, 5.927, 24.281], [3.112, 0.798, 22.189], [1.57, 10.089, 21.259], [6.237, 5.556, 17.649], [4.831, 4.815, 23.991], [6.58, 7.299, 25.749], [6.582, 2.048, 25.744], [4.818, 5.863, 20.177], [6.529, 3.243, 21.294], [4.829, 7.34, 23.794], [2.043, 6.678, 19.59], [4.831, 2.089, 23.79], [10.08, 2.046, 25.749], [1.332, 10.064, 23.989], [3.083, 0.678, 24.275], [1.33, 7.342, 23.8], [0.221, 8.596, 21.263], [8.441, 1.924, 21.616], [8.334, 8.592, 25.381], [3.026, 4.82, 19.73], [3.082, 9.74, 25.802], [1.33, 2.091, 23.792], [4.832, 3.34, 25.376], [10.085, 9.739, 25.805], [10.08, 7.297, 25.758], [1.369, 6.951, 21.555], [10.082, 5.93, 24.284], [1.138, 2.968, 21.815], [1.331, 3.342, 25.378], [6.585, 0.676, 24.274], [3.082, 5.93, 24.283], [6.463, 10.177, 20.236], [1.269, 4.755, 20.854], [3.135, 6.038, 22.197], [8.246, 0.971, 19.867], [6.593, 4.63, 19.841], [4.65, 7.302, 21.631], [4.739, 2.053, 21.618], [6.582, 4.488, 25.804], [6.566, 0.726, 22.087], [3.101, 1.064, 17.084], [5.176, 8.192, 16.496], [1.235, 1.618, 20.442], [10.082, 4.487, 25.806], [1.729, 1.427, 18.507], [3.081, 4.488, 25.806], [1.22, 6.299, 14.609], [9.993, 4.83, 19.089], [5.969, 7.926, 14.446], [1.089, 0.22, 12.991], [7.74, 7.126, 15.412], [2.843, 8.516, 21.636], [1.986, 3.5, 18.445], [2.001, 9.716, 10.736], [7.569, 3.486, 14.256], [7.82, 2.105, 12.746], [6.522, 10.182, 13.174], [1.893, 4.233, 15.91], [10.214, 2.487, 12.601], [4.304, 3.988, 12.088], [10.249, 4.028, 10.654], [7.258, 5.766, 10.41], [4.973, 1.125, 19.876], [7.226, 7.818, 17.873], [8.043, 3.825, 11.254], [9.275, 6.643, 17.856], [7.582, 1.83, 16.692], [7.959, 3.733, 18.717], [5.335, 1.621, 17.448], [3.299, 8.177, 18.187], [3.473, 5.635, 17.608], [8.91, 9.381, 16.998], [10.144, 7.53, 16.059], [8.003, 4.252, 16.216], [2.206, 10.43, 15.294], [4.76, 3.772, 16.182]]}, "structure_after_r2SCAN": {"cell_angstrom": [10.5, 10.5, 31.0], "elements": "O Si O O O O Si O O O Si O O Si O O Si Si Si O O Si O O O Si Si O Si O O O Si O O Si Si O O Si O Si O Si O O O O Si Si O O Si O O Si O O Si O O O O O O O Si O O O Si O O O Hf O O O O O Hf O O Hf O O Hf O O O Hf O O O Hf O O O Hf O Hf O O O O O O O O O O O Hf O O Hf Hf Hf O O Hf O O Hf Hf Hf Hf Hf Hf Hf O O O Hf Hf Hf O O O O O O Hf O O La La O O O O O O La O La O O La La O La O O O O La La O O La La La O", "tags": "010010001011001101110100101100110100100110001000000100100001011101101111112212221112112212212112212111222112122222112122222121222111111121111212111111111111111111111111111111", "positions_angstrom": [[7.891, 5.193, 6.333], [8.736, 9.981, 9.941], [6.822, 0.282, 8.062], [1.609, 0.13, 8.013], [1.666, 2.034, 14.502], [0.536, 1.276, 5.892], [8.693, 3.921, 6.997], [8.406, 7.182, 8.034], [4.097, 9.586, 12.205], [0.491, 7.145, 7.926], [1.48, 6.542, 12.797], [8.384, 1.122, 9.58], [2.058, 3.404, 5.383], [9.74, 7.282, 8.973], [9.577, 6.471, 10.298], [9.674, 9.936, 11.316], [4.563, 2.6, 8.271], [3.632, 9.321, 10.638], [4.104, 5.639, 11.708], [1.055, 5.377, 11.816], [5.439, 8.671, 7.766], [1.217, 1.833, 12.99], [3.94, 5.146, 5.244], [1.858, 6.798, 5.653], [3.555, 5.496, 10.153], [4.308, 0.776, 5.943], [5.102, 0.298, 12.892], [9.705, 8.988, 9.087], [6.03, 9.64, 8.916], [7.02, 7.79, 5.86], [4.307, 3.674, 18.234], [5.054, 1.608, 11.879], [7.302, 1.797, 8.329], [7.248, 9.214, 9.956], [4.41, 7.724, 5.498], [0.564, 7.515, 6.33], [0.758, 9.561, 11.687], [9.622, 7.086, 5.702], [4.414, 2.258, 5.194], [3.874, 2.634, 11.415], [2.412, 2.203, 11.908], [1.221, 1.483, 8.815], [6.127, 2.892, 8.369], [3.434, 6.524, 5.98], [4.48, 0.617, 14.322], [3.928, 3.719, 7.317], [5.436, 10.142, 5.585], [4.317, 1.161, 7.534], [8.194, 6.815, 6.454], [3.628, 3.622, 5.728], [8.135, 2.38, 7.045], [5.551, 6.33, 11.885], [0.884, 2.815, 6.312], [3.536, 6.479, 7.59], [0.517, 1.631, 10.14], [1.424, 10.497, 6.391], [8.848, 4.271, 8.558], [2.868, 0.084, 5.655], [5.616, 8.594, 6.149], [-0.594, 1.34, 17.077], [0.703, 9.109, 6.072], [6.083, 10.142, 17.654], [3.146, 6.545, 12.69], [4.752, 10.187, 9.789], [10.112, 3.799, 6.224], [3.834, 2.571, 9.739], [4.187, 6.542, 9.069], [1.507, 2.741, 7.828], [5.723, 6.212, 8.884], [0.947, 8.107, 12.399], [4.347, 4.757, 16.957], [3.759, 7.91, 9.898], [1.236, 9.814, 18.819], [9.087, 3.277, 20.811], [9.444, 0.58, 23.724], [7.696, 9.964, 23.437], [9.51, 0.764, 21.642], [5.944, 9.642, 25.248], [7.695, 7.241, 23.244], [7.692, 1.991, 23.237], [8.052, 0.582, 17.258], [4.55, 8.55, 19.647], [2.686, 3.252, 20.706], [4.193, 8.495, 24.826], [7.434, 5.942, 19.636], [1.224, 8.552, 16.15], [0.693, 8.496, 24.829], [0.693, 4.718, 23.439], [7.252, 8.686, 19.898], [4.193, 9.965, 23.434], [7.693, 3.242, 24.823], [5.924, 6.478, 21.626], [7.694, 4.716, 23.437], [9.41, 6.05, 21.617], [7.821, 7.246, 21.11], [2.445, 1.949, 25.193], [2.448, 7.201, 25.202], [9.707, 4.761, 16.194], [5.944, 5.83, 23.728], [2.438, 0.697, 21.636], [0.827, 9.978, 20.752], [5.594, 5.727, 17.341], [4.191, 4.717, 23.438], [5.94, 7.202, 25.196], [5.943, 1.95, 25.191], [4.146, 5.761, 19.687], [5.915, 3.136, 20.791], [4.19, 7.242, 23.242], [1.396, 6.505, 19.029], [4.191, 1.991, 23.237], [9.44, 1.948, 25.196], [0.693, 9.966, 23.436], [2.443, 0.58, 23.722], [0.69, 7.244, 23.247], [-0.526, 8.443, 20.812], [7.782, 1.852, 21.063], [7.695, 8.494, 24.828], [2.425, 4.657, 19.176], [2.442, 9.642, 25.249], [0.69, 1.993, 23.239], [4.192, 3.242, 24.823], [9.445, 9.641, 25.252], [9.441, 7.199, 25.205], [0.734, 6.82, 20.996], [9.443, 5.832, 23.731], [0.529, 2.806, 21.251], [0.692, 3.244, 24.825], [5.945, 0.579, 23.721], [2.442, 5.832, 23.73], [5.823, 10.145, 19.653], [0.662, 4.59, 20.292], [2.49, 5.955, 21.665], [7.611, 0.914, 19.319], [5.956, 4.584, 19.384], [4.032, 7.212, 21.101], [4.102, 1.922, 21.068], [5.943, 4.39, 25.251], [5.93, 0.611, 21.543], [2.676, 0.536, 16.76], [4.183, 8.391, 15.594], [0.651, 1.503, 19.842], [9.443, 4.389, 25.253], [1.149, 1.182, 17.914], [2.441, 4.39, 25.253], [1.0, 6.269, 14.3], [9.364, 4.782, 18.644], [5.737, 7.898, 14.026], [1.052, 0.169, 12.846], [7.26, 6.808, 15.266], [2.155, 8.408, 21.031], [1.499, 3.278, 17.854], [2.024, 9.713, 10.615], [7.262, 3.552, 13.739], [7.893, 1.993, 12.646], [6.576, 10.231, 12.954], [1.236, 4.153, 15.555], [10.33, 2.533, 12.624], [4.241, 4.051, 12.056], [10.331, 3.974, 10.579], [7.282, 5.575, 10.323], [4.339, 1.03, 19.328], [6.9, 7.752, 17.615], [8.167, 3.684, 11.092], [9.022, 6.93, 17.782], [7.086, 1.745, 16.043], [7.283, 3.718, 18.192], [4.801, 1.528, 16.695], [2.695, 8.126, 17.825], [2.901, 5.488, 17.038], [8.374, 9.328, 16.446], [9.748, 7.432, 15.741], [7.275, 4.325, 15.744], [2.48, 9.799, 14.808], [4.662, 3.852, 15.682]]}, "run_times": ["melt and quench of 2 cells with the learned potential PET-MAD, 64 runs (174 atoms): 2,395 to 6,739 s each on 4 vCPUs (AMD EPYC, Intel Xeon).", "r²SCAN relaxation, 128 runs (174 atoms): 139 to 1,175 s each on 16 vCPUs (AMD EPYC, Intel Xeon).", "HSE06 single point, 4 runs (174 atoms): 492 to 1,382 s each on 16 vCPUs (AMD EPYC, Intel Xeon)."]}